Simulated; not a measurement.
{"formula": "TlSrPuCl6", "space_group": "P-31c", "property": "band gap", "method": {"name": "HSE06, without phonons or spin–orbit coupling", "program": "dft", "known_error": "We have no test on such magnets, and in our tests on four magnetic dioxides of actinides HSE06 missed the measured gap by 0.3 eV on average."}, "notes": ["Spin–orbit coupling, which is left out, splits a partly filled f shell, and may change this gap markedly.", "Coordinates of k are in the reciprocal axes of the conventional cell.", "The remaining notes are on the crystal's structure and ground state.", "A partly filled 5f shell has several states in r²SCAN, and a calculation can end in one that is up to 0.1 eV per atom above the lowest, with another gap and another ranking of the magnetic orders.", "r²SCAN puts the filled 5f levels of plutonium too high and the empty ones too low, so the real gap may be much wider than r²SCAN's, as it was by 1.5 to 2 eV in our tests of three dioxides.", "r²SCAN+rVV10 can choose the wrong magnetic order, or give one to a crystal that really has none."], "caution": "The crystal's structure or ground state is in some doubt; see the notes after the results.", "structure": {"cell": {"a": 7.441, "c": 12.489}, "sites": [["Tl", "2b", 0, 0, 0], ["Sr", "2c", "1/3", "2/3", 0.25], ["Pu", "2d", "2/3", "1/3", 0.25], ["Cl", "12i", 0.016, 0.3742, 0.6295]], "relaxed_in": "r²SCAN+rVV10", "starting_structure": "a calculated one from the Alexandria database"}, "values": {"band_gap_eV": 3.63, "gap_type": "direct", "valence_top_at": "M", "conduction_bottom_at": "M", "least_direct_gap_eV": 3.63, "band_gap_with_spin_orbit_eV": null}, "ground_state": {"method": "r²SCAN+rVV10", "program": "dft", "energy_above_hull_meV_per_atom": 88, "band_gap_eV": 1.12, "band_gap_with_spin_orbit_eV": 0.96, "magnetic_order": "ferromagnetic", "kind_of_order_is_decided_in_this_method": false}, "notes_on_the_results": {"notes": ["Both edges belong to the majority spin.", "The valence bands are as high at a point near k = (0.33, 0, 0), to within 0.01 eV.", "HSE06 with spin–orbit coupling isn't set up here for magnets. The change that the coupling makes in r²SCAN+rVV10 would leave a gap of 3.47 eV, but what it does to this partly filled shell there needn't hold in HSE06.", "The remaining notes are on the crystal's structure and ground state.", "The ground state's moments on plutonium are the spins alone, without the orbital moments that spin–orbit coupling brings. The real moments on plutonium, and their order, may be quite different, or they may vanish.", "The magnetic order is undecided, since the lowest states are too close to rank with confidence. The spins lie 7.4 Å or more apart and hardly couple, so they would be paramagnetic at all but the lowest temperatures.", "A distortion to a lower symmetry strains the crystal by up to 0.4% and shifts atoms by up to 0.02 Å, which is averaged out in the structure that is given."]}, "run_times": {"this_property": ["HSE06 single point with band energies, 2 runs (18 atoms, 18 k-points, bands at 5 k-points, spin-polarised): 8.4 to 8.6 min each on 32 vCPUs (Intel Xeon).", "PBEsol+U single point, 2 runs (18 atoms, 4 k-points, spin-polarised): 25 to 48 s each on 4 vCPUs (Intel Xeon).", "PBEsol+U search for the lowest filling of the orbitals (18 atoms, 4 k-points, spin-polarised, light settings): 2.7 min on 4 vCPUs (Intel Xeon).", "Together these used 9.3 vCPU-hours."]}}